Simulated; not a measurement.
{"formula": "CuNiAuO4", "space_group": "Imma", "property": "Mössbauer parameters", "of": {"nucleus": "197Au"}, "method": {"name": "r²SCAN", "program": "dft", "known_error": "Those of linear gold(I) were 11 to 38% too small, and those of square-planar gold(III) up to 1.9 mm/s off, most of all where the measured one is near zero. These runs use the DFT code's usual PAW data, as the ground state did."}, "notes": ["The hyperfine field rests on the calculated magnetic order, leaves out its orbital and dipolar parts, which can be as large, and isn't given as a value. It has hardly been tested at this nucleus, and may be several times off.", "Spin–orbit coupling is left out, which can move the gradients at and beside Au. In our tests it moved some heavy elements' by next to nothing, and Bi's in Bi₂Se₃ by over half.", "The gradients are those of the magnetic state, whose order, uneven filling of the orbitals or slight distortion can give a site a gradient or an asymmetry that the structure's symmetry forbids.", "Where the asymmetry is near 1, the signs and Vzz's axis say little.", "The remaining notes are on the crystal's structure and ground state.", "r²SCAN+U can choose the wrong magnetic order, or give one to a crystal that really has none."], "caution": "The crystal's structure or ground state is in some doubt; see the notes after the results.", "values": {"sites": {"Au": {"isomer_shift_mm_per_s": null, "quadrupole_splitting_mm_per_s": 0.71, "Vzz_1e21_V_per_m2": 5.82, "asymmetry": 0.96, "Vzz_axis": "along a", "contact_hyperfine_field_T": null}}}, "structure": {"cell": {"a": 5.879, "b": 6.249, "c": 8.559}, "sites": [["Cu", "4e", 0, 0.25, 0.6459], ["Ni", "4c", 0.25, 0.25, 0.25], ["Au", "4a", 0, 0, 0], ["O", "8h", 0, 0.0269, 0.2354], ["O", "8i", 0.2316, 0.25, 0.0018]], "relaxed_in": "r²SCAN+U (U = 3 eV on Cu and 2.4 eV on Ni)", "starting_structure": "a calculated one from the Alexandria database"}, "ground_state": {"method": "r²SCAN+U", "program": "dft", "energy_above_hull_meV_per_atom": 151, "magnetic_order": "ferromagnetic", "kind_of_order_is_decided_in_this_method": false}, "notes_on_the_results": {"notes": ["The parameters are for atoms at rest. Velocities are for the γ ray of 77.3 keV. They are calculated without the U, on the structure and in the magnetic order that r²SCAN+U gave. The splitting has the sign of eQVzz, for the ground level's tabulated quadrupole moment Q of +547 mb (Stone, IAEA, INDC(NDS)-0833, 2021).", "At Au the isomer shift comes out as +0.02 mm/s.", "At Au the calculation gives a contact hyperfine field of −21.8 T, counted as positive along the crystal's net spin moment.", "By Löwdin's projections in the DFT code, Au's d orbitals hold 8.75 electrons, and dxy + dx²−y² − (dxz + dyz)/2 − dz² is −0.10, with z along the axis of Vzz. These counts move charge from anions to cations, so they compare only between sites with like neighbours, and to about 0.03 electron. A positive imbalance makes Vzz more positive, but uneven p orbitals, which aren't counted, often outweigh it.", "The isomer shift is against a source in Pt, from the density at the nucleus by a straight line that is fitted to the measured shifts of 12 sites. It misses those by nearly a fifth of their range, so the shift isn't given as a value.", "The remaining notes are on the crystal's structure and ground state.", "The magnetic order is undecided, since the lowest states are too close to rank with confidence.", "The electrons with a U may settle in several states, and this is the lowest that a search found in this cell.", "The crystal comes out as a metal with its U, which suits insulators: a U favours moments, and an order of charges or orbitals that would open a gap can be missed."]}, "run_times": {"this_property": ["r²SCAN single point with electric field gradients (14 atoms, 1,296 k-points, spin-polarised): 63 s on 16 vCPUs (Intel Xeon).", "r²SCAN single point with electric field gradients on a coarser k-mesh as a check (14 atoms, 576 k-points, spin-polarised): 3.9 min on 4 vCPUs (Intel Xeon).", "r²SCAN single point (14 atoms, 4×4×4 k-mesh, spin-polarised): 32 s on 4 vCPUs (AMD EPYC).", "r²SCAN single point, 2 runs (14 atoms, 576 k-points, spin-polarised): 45 to 54 s each on 16 vCPUs (AMD EPYC).", "Together these used 61 vCPU-minutes."]}}